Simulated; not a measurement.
{"formula": "Cr3Ge", "space_group": "Pm-3n", "property": "altermagnetism and spin splitting", "method": {"name": "r²SCAN", "program": "dft", "known_error": "Its classing of a given order agreed with a second analysis for all 137 antiferromagnets in our tests, so it is as sure as the calculated order and structure."}, "notes": ["The remaining notes are on the crystal's structure and ground state.", "r²SCAN puts the magnetic metals Cr, Fe and Co too low in energy beside many of their compounds, so one that has been made can seem unstable, most of all where that element is among its competing phases.", "r²SCAN can give a metal moments that are too large, or that the real one lacks, and can choose the wrong order."], "caution": "The crystal's structure or ground state is in some doubt; see the notes after the results.", "values": {"is_altermagnet": false, "largest_spin_moment_within_a_sphere_μB": 2.05}, "structure": {"cell": {"a": 4.676}, "sites": [["Cr", "6c", 0.25, 0, 0.5], ["Ge", "2a", 0, 0, 0]], "relaxed_in": "r²SCAN", "starting_structure": "a calculated one from the Materials Project"}, "ground_state": {"method": "r²SCAN", "program": "dft", "energy_above_hull_meV_per_atom": 37, "magnetic_order": "antiferromagnetic"}, "notes_on_the_results": {"notes": ["In the calculated order, spins are opposed in all of the Cr–Cr pairs at 2.34 Å and in half at 2.86 Å. The real crystal's pattern can be another.", "It isn't an altermagnet, since an inversion takes one spin's atoms to the other's, which makes the two spins' bands the same at every k-point. None of the orders that were searched is one.", "The remaining notes are on the crystal's structure and ground state.", "In its magnetic order, a distortion strains the crystal by up to 0.8% and shifts atoms by up to 0.01 Å, which is averaged out in the structure that is given."]}}